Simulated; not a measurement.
{"formula": "Y4CuBi", "space_group": "P2_1/m", "property": "magnetic ground state among collinear orders", "method": {"name": "r²SCAN", "program": "dft", "known_error": "On metals with no moment on V to Ni or in an f shell in our tests, it told rightly whether a magnet has a net moment or is an antiferromagnet in 4 of 7, gave moments to 7 of 18 that have no magnetic order, and made weak magnets' moments several times too large. Its competing phases and elements may have used any of our builds. Put on one zero, their energies agreed within 0.13 meV per atom in nine of ten, but about one magnetic run in fifty ended in another state."}, "notes": ["The moments are spins alone, and a site's is that within a sphere whose radius is about 0.4 of its atom's shortest bond.", "A label such as Y1 counts that element's sites, in the structure's order.", "The values with spin–orbit coupling rest on a further run, with no atom moved and the spins started along c. All the others leave it out.", "The polarisation is averaged over about 0.1 eV."], "caution": "Some of these results are doubtful; see the notes after them.", "structure": {"cell": {"a": 6.285, "b": 6.698, "c": 8.6, "beta": 109.6}, "sites": [["Y", "2e", 0.0629, 0.25, 0.4142], ["Y", "2e", 0.1034, 0.25, 0.8787], ["Y", "4f", 0.492, 0.0009, 0.2912], ["Cu", "2e", 0.7428, 0.25, 0.5646], ["Bi", "2e", 0.7129, 0.25, 0.0479]], "relaxed_in": "r²SCAN", "starting_structure": "a calculated one from the Alexandria database"}, "values": {"magnetic_order": "ferromagnetic", "kind_of_order_is_decided_in_this_method": false, "net_moment_μB_per_formula_unit": 1.71, "magnetisation_T": 0.12, "site_moments_μB": {"Y1": 0.09, "Y2": 0.19, "Y3": 0.11, "Cu": 0.06}, "spin_polarisation_at_fermi_level_percent": 17, "with_spin_orbit": {"sizes_of_spin_moments_μB": {"Y": {"from": 0.09, "to": 0.19}}, "net_spin_moment_μB_per_formula_unit": 1.68}, "without_it_on_the_same_k_points": {"sizes_of_spin_moments_μB": {"Y": {"from": 0.09, "to": 0.19}}, "net_spin_moment_μB_per_formula_unit": 1.7}, "list_of_orders": [{"order": "parallel spins", "energy_meV_per_magnetic_atom": 0}, {"order": "spins opposed in all of the Y2–Y2 pairs at 7.05 Å", "energy_meV_per_magnetic_atom": 1.4}, {"order": "no moments", "energy_meV_per_magnetic_atom": 19.2}]}, "ground_state": {"method": "r²SCAN", "program": "dft", "energy_above_hull_meV_per_atom": 63}, "notes_on_the_results": {"notes": ["By their coarse meshes of k-points, the list's energies can be several meV off.", "The magnetic order is undecided, since the lowest states are too close to rank with confidence. One of them has opposed spins and no net moment, and the values are for another. DFT often gives a metal weak moments that the real one lacks, so this one's may not be real.", "This is the lowest state found from 11 collinear starts. The list's distances and energies, per magnetic atom, are from rougher runs with fewer k-points, on the structure relaxed from parallel spins. With the two compared states relaxed and with the full k-points, the best other state lies 0.4 meV per magnetic atom higher. Most of the moment lies outside the spheres of the atoms that count as magnetic, so these energies aren't couplings between those atoms' spins. The atoms that count as magnetic here are 3/4 of the Y."]}}